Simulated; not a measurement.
{"formula": "BiMg2O2(PO4)", "space_group": "Pnma", "property": "point defect", "of": {"defect": "N on O's site", "site": ["O", "4c", 0.2551, 0.25, 0.3068]}, "method": {"name": "r²SCAN supercell at one k-point, searched from several starting structures in PBEsol, corrected for its size, and set against HSE06's band edges", "program": "VASP 6.6.1, with our DFT code for the band edges and the permittivity, and pydefect 0.10.1 for the correction", "known_error": "Twenty-four acceptors' levels were 0.26 eV from measured ones on average, and mostly too deep; formation energies were 0.5 eV off for Schottky and Frenkel pairs, nearly all in halides, and a like calculation of neutral oxygen vacancies was 0.8 eV off."}, "notes": ["N₂ and O₂ are taken as no richer than at 1000 K and 1 bar, and all else is at 0 K.", "Each charge's spin was chosen at a k-point that splits degenerate levels, and in PBEsol unless another came close there, so a higher one may be the true one. Only the nearest neighbours are listed, so longer bonds may be left out. In such a compound of Bi, HSE06's gap may be too wide as well as too narrow, and the levels' depths err with it. The edges' error also passes into the formation energies of charged states, and of those with a shallow or localised carrier.", "The remaining notes are on the crystal's structure and ground state.", "With spin–orbit coupling a gap in r²SCAN is usually too narrow, so it needn't be nearer the real one than the gap without."], "caution": "Some of these results are doubtful; see the notes after them.", "structure": {"cell": {"a": 11.901, "b": 5.286, "c": 7.808}, "sites": [["Bi", "4c", 0.0971, 0.25, 0.0088], ["Mg", "4c", 0.4011, 0.25, 0.1906], ["Mg", "4c", 0.4058, 0.25, 0.7984], ["P", "4c", 0.1983, 0.25, 0.4823], ["O", "4c", 0.2551, 0.25, 0.3068], ["O", "4c", 0.284, 0.25, 0.6274], ["O", "8d", 0.0045, 0.5019, 0.8281], ["O", "8d", 0.1245, 0.0077, 0.4946]], "relaxed_in": "r²SCAN", "starting_structure": "a calculated one from the Materials Project"}, "values": {"host_band_gap_eV": 5.08, "stable_charges": [1, 0, -1], "transition_levels": [{"charges": "+1/0", "above_valence_band_eV": 1.03, "below_conduction_band_eV": 4.05}, {"charges": "0/-1", "above_valence_band_eV": 2.31, "below_conduction_band_eV": 2.77}], "formation_energy_with_fermi_level_at_valence_band_top_eV": {"+1": 2.63, "0": 3.66, "-1": 5.97}, "formation_energy_with_fermi_level_in_mid_gap_eV": 3.43, "growth_for_these_energies": {"favours_the_defect": "most", "chemical_potentials_from_elements_at_0_K_eV": {"N": -1.03, "O": -2.29}, "in_equilibrium_with": ["elemental Bi", "N₂ gas at 1000 K and 1 bar", "solid MgO from the Materials Project", "solid Mg₃(PO₄)₂ from the Materials Project"]}, "unpaired_electrons": {"+1": 2, "0": 1, "-1": 0}, "capture_of_a_carrier": {"charge_before": 0, "captures": "electron", "zero_phonon_line_eV": 2.77, "relaxation_energy_eV": 1.39, "mean_phonon_energy_meV": 70, "huang_rhys_factor": 19.9, "classical_barrier_to_nonradiative_capture_eV": 0.35, "emission_peak_if_radiative_eV": 1.39, "emission_width_at_300_K_eV": 0.78}}, "ground_state": {"method": "r²SCAN", "program": "our DFT code", "energy_above_hull_meV_per_atom": 0, "magnetic_order": "none"}, "notes_on_the_results": {"notes": ["Charges from +1 to −1 were calculated, in a supercell of 80 atoms whose images lie 9.4 Å apart. There, at one mean-value k-point, away from Γ, VASP relaxed twelve defect structures with PBEsol, and then, with r²SCAN, the best at each charge that the defect held. A relaxation stops, often at its first step in the second functional, once it is predicted to gain under 4 meV more in the first or 8 meV in the second, and that gain is counted. One that runs out of steps may have up to 50 meV left. The size correction (after Kumagai and Oba) uses a static permittivity of 7.6 to 16.2 by axis. Of three sites it is on the one that is lowest at a charge of −1, by 0.12 and 0.16 eV in PBEsol. Its other charges were started only there, and on another site its levels may differ. Of the four sites that O has, only three were calculated.", "Aligned by the mean electrostatic potential, HSE06's valence-band top lies 0.57 eV below r²SCAN's, and its conduction-band bottom 0.22 eV above r²SCAN's, whose gap is 4.29 eV with the supercell's settings. These values leave out spin–orbit coupling, which narrows the ground state's gap by 0.45 eV. Unless it is said below, a deep level stays put while those edges move, so its depth changes by that edge's shift.", "At a charge of −1, it has 1 P at 1.57 Å and 1 Mg at 2.01 Å, where O had 1 P at 1.53 Å and 1 Mg at 1.96 Å, and lies 0.3 Å off the site. At a charge of 0, with one unpaired electron and 76% of the atoms' spin on one N, it has 1 P at 1.63 Å and 1 Mg at 2.07 Å, where O had 1 P at 1.53 Å and 1 Mg at 1.96 Å. At a charge of +1, with two unpaired electrons and 72% of the atoms' spin on one N, it has 1 P at 1.70 Å and 1 Mg at 2.16 Å, where O had 1 P at 1.53 Å and 1 Mg at 1.96 Å.", "At a charge of 0 the defect can capture an electron from the conduction-band bottom, which frees 2.77 eV. The atoms then move, by 4.3 amu^½ Å in mass-weighted distance, and give 1.39 eV to phonons, so the emission peaks at 1.39 eV. Of that relaxation, 0.46 eV is the correction for the cell's size, mostly for the ions' polarisation beyond it. The motion and its forces are only those within the cell. By the forces that set off that motion, the phonons' mean energy is 70 meV, and so the Huang–Rhys factor is 20. That makes the band 0.73 eV wide at half its height in the cold, and 0.78 eV at 300 K. The two states' parabolas cross 0.35 eV up, which is the classical barrier to capture without light. Any error in HSE06's gap passes into these energies. Stiff modes rule the phonons' mean energy, so the Huang–Rhys factor is a lower bound. The electron is taken from its band's edge, though by this method it first traps itself in this crystal, by 0.45 eV, which would lower the zero-phonon line by as much. In our tests in GaN, this method's emission peaks were 0.15 to 0.9 eV too low.", "The remaining notes are on the crystal's structure and ground state.", "The ground state's band edges weren't searched for again with spin–orbit coupling, so its gap with that may be too wide.", "Without spin–orbit coupling, a wide gap in r²SCAN of an oxide of Bi is typically within about 10% of the measured edge of absorption."]}, "run_times": {"this_property": ["Our DFT code, r²SCAN single point (40 atoms, 24 k-points): 18 s on 4 vCPUs (AMD EPYC).", "Our DFT code, HSE06 single point with band energies (40 atoms, 18 k-points, bands at 3 k-points): 3.0 min on 16 vCPUs (AMD EPYC).", "Our DFT code, r²SCAN single point with band energies (40 atoms, 54 k-points, bands at 4 k-points): 22 s on 16 vCPUs (Intel Xeon).", "Our DFT code, r²SCAN DFPT Γ-point phonons, permittivity and Born charges with their ground state (40 atoms, 24 k-points, further k-points of its own for the field's response): 3.3 min on 16 vCPUs (AMD EPYC).", "pydefect, finite-size charge corrections, 13 runs: 2 to 4 s each on 4 vCPUs, summing to 28 s.", "Its runs, timed or not, include those on the perfect crystal, and any on an element, but not those behind its hull of competing phases."]}}